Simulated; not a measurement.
{"formula": "RbSn3Cl7", "space_group": "C2/m", "property": "electric field gradients and quadrupole couplings", "method": {"name": "r²SCAN+rVV10", "program": "dft", "known_error": "In our tests on 74 crystals, 83 quadrupole couplings of various elements lay typically 10% from the measured ones, and within 25% four times in five, though small ones can be far off."}, "notes": ["The gradients are for atoms at rest. Vzz is the tensor's principal value of largest size. A coupling is the size of eQVzz/h, for the isotope's tabulated quadrupole moment Q (Stone, IAEA, INDC(NDS)-0833, 2021). A site's number counts its element's sites in the structure's order.", "Spin–orbit coupling is left out, which can move the gradients at and beside Sn. In our tests it moved some heavy elements' by next to nothing, and Bi's in Bi₂Se₃ by over half.", "The remaining notes are on the crystal's structure and ground state.", "The gap of a halide in r²SCAN+rVV10 is typically 25 to 35% too narrow, by our tests."], "caution": "Some of these results are doubtful; see the notes after them.", "values": {"sites": {"Rb": {"Vzz_1e21_V_per_m2": -5.02, "asymmetry": 0.22, "isotope": "87Rb", "quadrupole_coupling_size_MHz": 16.2, "highest_NQR_line_MHz": 8.17}, "Sn1": {"Vzz_1e21_V_per_m2": 3.13, "asymmetry": 0.86}, "Sn2": {"Vzz_1e21_V_per_m2": 5.26, "asymmetry": 0.61}, "Cl1": {"Vzz_1e21_V_per_m2": 11.1, "asymmetry": 0.63, "Vzz_axis": "along b (towards a neighbouring Sn)", "isotope": "35Cl", "quadrupole_coupling_size_MHz": 22.0, "highest_NQR_line_MHz": 11.7}, "Cl2": {"Vzz_1e21_V_per_m2": -3.61, "asymmetry": 0.18, "Vzz_axis": "at 77° to its shortest bond (to Sn)", "isotope": "35Cl", "quadrupole_coupling_size_MHz": 7.13, "highest_NQR_line_MHz": 3.59}, "Cl3": {"Vzz_1e21_V_per_m2": -6.55, "asymmetry": 0.39, "Vzz_axis": "at 76° to its shortest bond (to Sn)", "isotope": "35Cl", "quadrupole_coupling_size_MHz": 12.9, "highest_NQR_line_MHz": 6.63}}}, "structure": {"cell": {"a": 8.908, "b": 10.406, "c": 6.981, "beta": 106.25}, "sites": [["Rb", "2a", 0, 0, 0], ["Sn", "2b", 0, 0.5, 0], ["Sn", "4h", 0, 0.2703, 0.5], ["Cl", "2c", 0, 0, 0.5], ["Cl", "4i", 0.3464, 0, 0.2988], ["Cl", "8j", 0.18, 0.2955, 0.2201]], "relaxed_in": "r²SCAN+rVV10", "starting_structure": "a calculated one from the Alexandria database"}, "ground_state": {"method": "r²SCAN+rVV10", "program": "dft", "energy_above_hull_meV_per_atom": 79, "magnetic_order": "none"}, "notes_on_the_results": {"notes": ["By Löwdin's projections, Cl1's p orbital along the axis of Vzz holds 1.68 electrons, and the two across it 1.94 each on average; Cl2's p orbital along the axis of Vzz holds 1.88 electrons, and the two across it 1.79 each on average; Cl3's p orbital along the axis of Vzz holds 1.92 electrons, and the two across it 1.78 each on average. These counts move charge from anions to cations, so they compare only between sites with like neighbours, and to about 0.03 electron. In our tests such counts followed large changes of a gradient, but not always those of about 10%.", "Where the asymmetry is near 1, Vzz's sign and axis say little."]}, "run_times": {"this_property": ["r²SCAN+rVV10 single point with electric field gradients (11 atoms, 144 k-points): 10 s on 16 vCPUs (Intel Xeon).", "r²SCAN+rVV10 single point (11 atoms, 144 k-points): 16 s on 16 vCPUs (Intel Xeon).", "Together these used 6.9 vCPU-minutes."]}}